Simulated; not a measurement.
{"formula": "Y8CuAl2", "space_group": "C2/m", "property": "relaxed structure and formation energy", "method": {"name": "r²SCAN", "program": "dft", "known_error": "On alloys and other crystals with few anions or none in our tests, it missed measured formation enthalpies by 0.05 eV per atom and volumes by 1.5% on average. Its competing phases and elements may have used any of our builds. Put on one zero, their energies agreed within 0.13 meV per atom in nine of ten, but about one magnetic run in fifty ended in another state."}, "notes": ["A learned potential took the relaxation's first steps, and DFT finished it. No distortion of lower symmetry was looked for, except any that an order of spins or orbitals brings, so the crystal may be unstable against one.", "The hull is built from a list of measured and predicted phases of these elements, in the same method. Most of those were relaxed by a learned potential and then loosely by DFT, which in a few left the potential's cell as it was.", "In our tests the cohesive energies of 22 transition metals missed by 0.4 eV per atom on average, and a compound carries its elements' errors in proportion.", "The states at the Fermi level are averaged over about 0.1 eV.", "A label such as Y1 counts that element's sites, in the structure's order.", "The formation energy is relative to hcp Y (ferromagnetic in r²SCAN, unlike the real metal; the moments lower that metal by about 40 meV per Y atom), fcc Cu and fcc Al.", "Our list of phases has no other structure of this formula, so none was compared."], "caution": "Some of these results are doubtful; see the notes after them.", "structure": {"cell": {"a": 18.598, "b": 5.039, "c": 6.688, "beta": 104.88}, "sites": [["Y", "4i", 0.0921, 0, 0.4564], ["Y", "4i", 0.1526, 0, 0.9729], ["Y", "4i", 0.2905, 0, 0.6943], ["Y", "4i", 0.4786, 0, 0.2172], ["Cu", "2a", 0, 0, 0], ["Al", "4i", 0.315, 0, 0.2557]], "relaxed_in": "r²SCAN", "before_relaxation": {"source": "a calculated one from the Alexandria database", "space_group": "C2/m", "cell": {"a": 18.41, "b": 5.053, "c": 6.675, "beta": 103.18}, "sites": [["Y", "4i", 0.0933, 0, 0.4596], ["Y", "4i", 0.1527, 0, 0.9717], ["Y", "4i", 0.292, 0, 0.6967], ["Y", "4i", 0.4789, 0, 0.2235], ["Cu", "2a", 0, 0, 0], ["Al", "4i", 0.312, 0, 0.2511]]}}, "values": {"formation_energy_eV_per_atom": -0.173, "energy_above_hull_meV_per_atom": 54, "cohesive_energy_eV_per_atom": 4.18, "band_gap_eV": 0.0, "states_at_fermi_level_per_eV_per_atom": 0.86, "unenhanced_sommerfeld_coefficient_mJ_per_K2_per_mol_of_atoms": 2.02, "density_g_per_cm3": 4.54, "volume_Å3_per_atom": 27.53, "magnetic_order": "ferromagnetic", "kind_of_order_is_decided_in_this_method": false, "net_moment_μB_per_formula_unit": 1.37, "dimensions_of_bonding": 3, "is_polar": false, "nearest_neighbours_Å": {"Y–Cu": 2.89, "Y–Al": 3.08}, "neighbours": {"Y1": "1 Cu at 3.09 Å, 10 Y at 3.35 to 3.78 Å and 2 Al at 3.37 Å", "Y2": "1 Cu at 2.89 Å, 3 Al (2 at 3.09 and 1 at 3.12 Å) and 7 Y at 3.35 to 3.69 Å", "Y3": "4 Al (1 at 3.08, 2 at 3.26 and 1 at 3.66 Å) and 8 Y at 3.35 to 3.66 Å", "Y4": "2 Cu at 2.99 Å, 1 Al at 3.12 Å and 8 Y at 3.20 to 3.78 Å", "Cu": "8 Y (2 at 2.89, 4 at 2.99 and 2 at 3.09 Å) [cube]", "Al": "10 Y at 3.08 to 3.66 Å"}, "lowest_mixture_of_other_formulas": [{"formula": "Y2Al", "space_group": "Pnma", "share_of_atoms": 0.545, "formation_energy_eV_per_atom": -0.336, "structure_is_from": "the Materials Project"}, {"formula": "Y", "share_of_atoms": 0.273}, {"formula": "YCu", "space_group": "Pnma", "share_of_atoms": 0.182, "formation_energy_eV_per_atom": -0.242, "structure_is_from": "the Materials Project"}], "energy_above_that_mixture_meV_per_atom": 54}, "notes_on_the_results": {"notes": ["The magnetic order is undecided, since the lowest states are too close to rank with confidence. DFT often gives a metal weak moments that the real one lacks, so this one's may not be real."]}, "run_times": {"relaxation_and_ground_state": ["The learned potential PET-MAD, first guess at the structure, which DFT may not use (11 atoms): 17 s on 4 vCPUs (AMD EPYC).", "r²SCAN single point (11 atoms, 36 k-points, spin-polarised): 37 s on 4 vCPUs (AMD EPYC).", "r²SCAN single point, 11 runs (11 atoms): from 8 s (196 k-points, light settings) to 41 s (320 k-points, spin-polarised) on 16 vCPUs (AMD EPYC), summing to 3.9 min.", "r²SCAN relaxation (11 atoms, 144 k-points, spin-polarised, 12 steps): 83 s on 16 vCPUs (AMD EPYC).", "r²SCAN single point with band energies (11 atoms, 320 k-points, bands at 233 k-points, spin-polarised): 53 s on 16 vCPUs (AMD EPYC).", "Together these used 1.7 vCPU-hours."]}}